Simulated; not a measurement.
{"formula": "AcReO4F2", "space_group": "P1", "property": "relaxed structure and formation energy", "method": {"name": "r²SCAN", "program": "our DFT code", "known_error": "On oxides and halides in our tests, it missed measured formation enthalpies by 0.07 eV per atom and volumes by 1% on average."}, "notes": ["The values with spin–orbit coupling rest on a further run, with no atom moved. All the others leave it out. In our tests on six compounds, our DFT code and VASP differed by 0.01 eV per atom on average in the coupling's effect on the formation energy.", "The hull is built from a list of measured and predicted phases of these elements, in the same method. Most of those were relaxed by a learned potential and then loosely by DFT, which in a few left the potential's cell as it was.", "In our tests the cohesive energies of 22 transition metals missed by 0.4 eV per atom on average, and a compound carries its elements' errors in proportion.", "A label such as O1 counts that element's sites, in the structure's order.", "The formation energy is relative to fcc Ac, hcp Re, O₂ molecules and F₂ molecules.", "Our list of phases has no other structure of this formula, so none was compared.", "Actinium has no stable isotope, so this crystal is radioactive.", "The gap in r²SCAN is typically 20 to 30% too narrow, by our tests.", "With spin–orbit coupling a gap in r²SCAN is usually too narrow, so it needn't be nearer the real one than the gap without."], "values": {"formation_energy_eV_per_atom": -2.91, "energy_above_hull_meV_per_atom": 68, "cohesive_energy_eV_per_atom": 5.93, "band_gap_eV": 4.68, "gap_is_direct": false, "least_direct_gap_eV": 4.73, "density_g_per_cm3": 6.11, "volume_Å3_per_atom": 17.49, "magnetic_order": "none", "formation_energy_with_spin_orbit_eV_per_atom": -2.899, "band_gap_with_spin_orbit_eV": 4.49, "least_direct_gap_with_spin_orbit_eV": 4.58, "dimensions_of_bonding": 3, "is_polar": true, "nearest_neighbours_Å": {"Re–O": 1.72, "Ac–F": 2.42}, "neighbours": {"Ac": "4 F (1 at 2.42, 1 at 2.43 and 2 at 2.44 Å) and 4 O at 2.67 to 2.76 Å", "Re": "4 O (1 at 1.72 and 3 at 1.73 Å) [ReO₄ tetrahedron]", "O1, O2, O3 and O4": "1 Re at 1.72 to 1.73 Å and 1 Ac at 2.67 to 2.76 Å", "F1 and F2": "2 Ac at 2.42 to 2.44 Å (153 to 154° apart)"}, "lowest_mixture_of_other_formulas": [{"formula": "AcRe3O12", "space_group": "P6_3/m", "share_of_atoms": 0.667, "formation_energy_eV_per_atom": -2.179, "structure_is_by_analogy": true}, {"formula": "AcF3", "space_group": "P6_3cm", "share_of_atoms": 0.333, "formation_energy_eV_per_atom": -4.577, "structure_is_by_analogy": true}], "energy_above_that_mixture_meV_per_atom": 68}, "structure": {"cell": {"a": 4.725, "b": 4.754, "c": 6.751, "alpha": 73.72, "beta": 85.44, "gamma": 74.03}, "sites": [["Ac", "1a", 0, 0, 0], ["Re", "1a", 0.5509, 0.6741, 0.5073], ["O", "1a", 0.3238, 0.8127, 0.6909], ["O", "1a", 0.3392, 0.6169, 0.3326], ["O", "1a", 0.7381, 0.9354, 0.3758], ["O", "1a", 0.8057, 0.3407, 0.6251], ["F", "1a", 0.4664, 0.1269, 0.9754], ["F", "1a", 0.8932, 0.5139, 0.0378]], "relaxed_in": "r²SCAN", "before_relaxation": {"source": "a calculated one from the Alexandria database", "space_group": "P1", "cell": {"a": 4.782, "b": 4.809, "c": 6.874, "alpha": 73.47, "beta": 85.31, "gamma": 74.59}, "sites": [["Ac", "1a", 0, 0, 0], ["Re", "1a", 0.5465, 0.6801, 0.509], ["O", "1a", 0.3179, 0.8292, 0.6869], ["O", "1a", 0.3353, 0.6192, 0.3361], ["O", "1a", 0.7436, 0.9345, 0.3738], ["O", "1a", 0.7925, 0.3454, 0.6331], ["F", "1a", 0.4745, 0.1007, 0.9828], ["F", "1a", 0.9171, 0.5087, 0.031]]}}, "notes_on_the_results": {"notes": ["DFT reaches this structure both by itself and after a learned potential has taken the relaxation's first steps. No distortion of lower symmetry was looked for, except any that an order of spins or orbitals brings, so the crystal may be unstable against one.", "Through its 4 O and 4 F, Ac shares corners with 4 Ac and 4 Re. Through its 4 O, Re shares corners with 4 Ac.", "No moments survive from a start with parallel spins.", "The band gap is indirect, from a point near k = (0.25, 0.25, 0.31) to the zone-boundary point k = (0, 0.5, 0.5). The least direct gap lies at Γ. Here k is in the reciprocal axes of the conventional cell."]}, "run_times": {"relaxation_and_ground_state": ["The learned potential PET-MAD, first guess at the structure, which DFT may not use (8 atoms): 13 s on 4 vCPUs (AMD EPYC).", "Our DFT code, r²SCAN single point, 3 runs (8 atoms): from 14 s (48 k-points) to 85 s (75 k-points, spin-polarised) on 4 vCPUs (Intel Xeon), summing to 2.9 min.", "Our DFT code, r²SCAN single point (8 atoms, 320 k-points): 18 s on 16 vCPUs (Intel Xeon).", "Our DFT code, r²SCAN relaxation (8 atoms, 75 k-points, 8 steps): 39 s on 16 vCPUs (Intel Xeon).", "Our DFT code, r²SCAN relaxation (8 atoms, 48 k-points, 5 steps): 2.1 min on 4 vCPUs (Intel Xeon).", "Our DFT code, r²SCAN single point with band energies (8 atoms, 75 k-points, bands at 261 k-points): 32 s on 16 vCPUs (Intel Xeon).", "Our DFT code, r²SCAN single point with band energies, 2 runs (8 atoms, 75 k-points): 21 s (bands at 15 k-points) and 60 s (bands at 59 k-points) on 4 vCPUs (Intel Xeon).", "Our DFT code, r²SCAN+SOC single point with band energies, 2 runs (8 atoms, 48 k-points): 30 s (bands at 14 k-points) and 2.5 min (with a search for the band edges over many further k-points) on 16 vCPUs (Intel Xeon).", "Together these used 98 vCPU-minutes."]}}